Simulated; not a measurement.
{"formula": "HfPd2Zn", "space_group": "Fm-3m", "property": "orbital make-up of the electronic states", "method": {"name": "r²SCAN, with Löwdin's projections of the states", "program": "our DFT code", "known_error": "In our tests on 61 crystals, our DFT code and VASP agreed within 0.05 eV on a centre and 1 point on a share nine times in ten, but another choice of orbitals often changes a share by 10 to 60% of itself, and typically moves a centre by 0.1 eV, or by 0.3 for an early metal's d and 0.7 for a metal's p."}, "notes": ["Our DFT code projects the states on free atoms' orbitals, made orthogonal by Löwdin's method, and our own script averages over energy, so counts and shares are approximate.", "A shell's centre is the mean energy of the middle 80% of its filled states, over all its element's atoms, and its marks are the means around their 10% and 90% points. Its count includes its share of the bonds, so a formally empty shell has one too.", "In our tests against measurement (in arXiv:1505.05245 and arXiv:2007.11150), r²SCAN put the d states of Zn and Cd 1.6 to 3.2 eV too high.", "Energies are from the Fermi level, and states are counted down to −12 eV, or −17 for Hf 5d and Zn 3d. A shell may have gaps between its marks, so its centre is a mean and needn't be a level. Weight in a distant band can pull a mark far out, and the centre too.", "Densities of states are of both spins, and are converged to about 5%, except beside narrow peaks and in dips. Those at the Fermi level are averaged over about 0.1 eV, so beside a steep edge they take in its tail.", "The rest of the states lies in shells that aren't named, such as most elements' outer s, or in no orbital, as between the atoms. Most metals' empty p shells aren't projected on, so their neighbours' counts and shares take in part of that weight.", "These states are calculated without spin–orbit coupling, which would split Hf 5d."], "values": {"filled_shells": {"Hf 5d": {"electrons_per_atom": 3.0, "centre_eV": -3.03, "lower_mark_eV": -5.9, "upper_mark_eV": -0.3}, "Pd 4d": {"electrons_per_atom": 9.3, "centre_eV": -3.78, "lower_mark_eV": -5.2, "upper_mark_eV": -2.4}, "Zn 3d": {"electrons_per_atom": 10.0, "centre_eV": -7.35, "lower_mark_eV": -7.5, "upper_mark_eV": -6.8}}, "states_at_the_fermi_level_per_eV_per_atom": 0.49, "mean_states_per_eV_per_atom_in_ranges_from_the_fermi_level": {"−1.5 to 0 eV": 0.43, "−0.3 to 0 eV": 0.54, "0 to 0.3 eV": 0.47, "0 to 1.5 eV": 0.43}, "shares_at_the_fermi_level_percent": {"Hf 5d": 46, "Pd 4d": 23, "the rest": 31}, "states_at_the_fermi_level_per_eV_per_atom_of_its_element": {"Hf 5d": 0.92, "Pd 4d": 0.22, "Zn 3d": 0.008}}, "structure": {"cell": {"a": 6.351}, "sites": [["Hf", "4a", 0, 0, 0], ["Pd", "8c", 0.25, 0.25, 0.25], ["Zn", "4b", 0.5, 0.5, 0.5]], "relaxed_in": "r²SCAN", "starting_structure": "a calculated one from the Open Quantum Materials Database"}, "ground_state": {"method": "r²SCAN", "program": "our DFT code", "energy_above_hull_meV_per_atom": 21, "magnetic_order": "none"}, "notes_on_the_results": {"notes": ["Within 1.5 eV of the Fermi level the density of states, per eV and atom and averaged over about 0.1 eV, is highest (0.79) at −0.70 eV. It stays above half of that from −0.83 to +0.93 eV. Within 1.5 eV of the Fermi level it is lowest (0.16) at −1.05 eV.", "The remaining notes are on the crystal's structure and ground state.", "The crystal lies 21 meV per atom above another structure of this formula, one from OQMD in space group Pmmn."]}, "run_times": {"this_property": ["Our DFT code, r²SCAN single point with density of states (4 atoms, 10×10×10 k-mesh, 18×18×18 k-mesh for the density of states): 27 s on 4 vCPUs (Intel Xeon)."]}}